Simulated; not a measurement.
{"material": "TiN on 6H-SiC(000-1)", "family": "contacts to silicon carbide", "design": {"semiconductor": "6H-SiC", "face": "(000-1)", "contact": "TiN"}, "name": "TiN on 6H-SiC(000-1)", "semiconductor": "6H-SiC", "semiconductor_face": "(000-1)", "contact": "TiN", "contact_structure": "rock salt", "contact_space_group": "Fm-3m", "spin": "none, so any magnetic order is left out", "terminating_element": null, "segregated_element": null, "method": "Periodic cells of alternating semiconductor and contact, each with two interfaces and its own orientation of the contact, which takes the strain. The learned potential PET-MAD chose each cell's endings and arrangement. Our DFT code then relaxed all but the semiconductor's middle in r²SCAN (PAW, 480 eV). A barrier joins r²SCAN's Fermi level to the bulk's HSE06 band edges through the electrostatic potential in that middle, with spin–orbit coupling in the valence edge. It is the named face's, and the interface energy is the mean of that face's and the opposite one's. The interface energy is against the bulk semiconductor and the strained contact, whose strain energy is the learned potential's, at the chemical potentials given, which are in the middle of any range that is left free, and against the pure element for any added atoms. That with no reservoir has each cell at the potentials that favour it least, of those that the two crystals allow. A relaxation has settled once its forces are under 0.12 eV/Å and the next step promises under 0.03 eV, or once they are under 0.35 eV/Å and two steps have gained under 0.03 eV.", "check_against_measurements": {"summary": "This method failed its comparison with measurements on such contacts. Against 8 published barriers of cleanly laid or reacted contacts on bare 6H-SiC, it was 0.39 eV off (root mean square), and 0.18 eV too high on average. Seven more, on oxygen-covered 3C-SiC, were 0.71 eV too low. Over all 15, the difference between two contacts was 0.51 eV off, which is worse than the 0.41 eV of predicting none, and had the right sign in only 12 of 23 pairs that differ by 0.2 eV or more. Most compounds, and interface energies, are unchecked. The calculated gaps are 0.11 to 0.14 eV under the measured ones in Hara's thesis (Kyoto University). So these values are this method's, and aren't known to be a real contact's.", "properties": {}}, "notes": ["with one cell, the barrier is that of the arrangement found, and another search could give a different one", "on this polar face the barrier is rough, as the potential's slope in the semiconductor's middle is followed in a straight line to the face", "every interface is clean and at 0 K; the search lets the outer 3 to 4 Å of each crystal mix, which for a reactive metal can take up most or all of the contact, as that may be only 11 Å thick", "the search is short and can miss the lowest arrangement, and the barriers have no image lowering or band bending", "the k-mesh is shifted to leave out the zone's centre, so states at a band's very edge aren't sampled; a negative barrier means that the Fermi level lies in the band, and its size is rough", "VASP supplied the band edges' small steps from the k-mesh to the true extrema, and the spin–orbit shift", "the search could add or remove outer atoms, so the element that meets the contact needn't be the one that usually ends this face"], "electron_barrier_eV": 0.14, "hole_barrier_eV": 2.77, "hse06_band_gap_eV": 2.91, "interface_energy_J_per_m2": 1.04, "interface_energy_with_no_reservoir_J_per_m2": 1.04, "values_are": "means over the cells", "cells_without_a_result": 0, "barrier_standard_error_eV": 0.27, "barrier_standard_error_is": "from the 0.27 eV by which such a contact's cells usually scatter", "chemical_potentials_against_the_elements_eV": {"Si": -0.36, "C": -0.36, "Ti": -1.95, "N": -1.95}, "cells": [{"contact_face": "(111)", "contact_strains_percent": [2.8, 2.8], "area_angstrom2": 24.6, "formula": "C27N18Si27Ti18", "electron_barrier_eV": 0.14, "hole_barrier_eV": 2.77, "interface_energy_J_per_m2": 1.04, "rough_electron_barrier_at_the_opposite_face_eV": 1.44, "k_mesh": [6, 6, 1], "largest_force_eV_per_angstrom": 0.049, "relaxation_settled": true, "thickest_mixed_layer_angstrom": 0.0, "contact_atoms": 36, "contact_atoms_over_3.6_angstrom_from_the_semiconductors": 24, "structure_from_the_learned_potential": {"lattice_angstrom": [[4.615, 2.664, 0.0], [-4.615, 2.664, 0.0], [-1.541, -0.903, 37.187]], "species": ["N", "N", "N", "Ti", "Ti", "Ti", "N", "N", "N", "Si", "Si", "Si", "C", "C", "C", "Si", "Si", "Si", "C", "C", "C", "Si", "Si", "Si", "C", "C", "C", "Si", "Si", "Si", "C", "C", "C", "Si", "Si", "Si", "C", "C", "C", "Si", "Si", "Si", "C", "C", "C", "Si", "Si", "Si", "C", "C", "C", "Si", "Si", "Si", "C", "C", "C", "Si", "Si", "Si", "C", "C", "C", "Ti", "Ti", "Ti", "N", "N", "N", "Ti", "Ti", "Ti", "N", "N", "N", "Ti", "Ti", "Ti", "N", "N", "N", "Ti", "Ti", "Ti", "N", "N", "N", "Ti", "Ti", "Ti"], "cartesian_positions_angstrom": [[-4.613, 2.672, -14.426], [-1.537, 2.672, -14.426], [1.54, 2.672, -14.426], [0.0, 3.56, -13.198], [3.077, 3.56, -13.198], [-3.077, 3.56, -13.198], [-3.076, 1.781, -12.131], [0.001, 1.781, -12.131], [-1.537, 4.446, -12.131], [1.538, 4.445, -10.394], [-0.0, 1.78, -10.394], [-1.539, 4.444, -10.394], [-1.539, 0.892, -9.764], [-3.078, 3.556, -9.763], [-0.001, 3.556, -9.765], [3.078, 3.554, -7.871], [-3.076, 3.554, -7.87], [0.002, 3.554, -7.872], [1.54, 2.666, -7.248], [0.001, 5.33, -7.248], [-1.537, 2.666, -7.248], [-1.535, 2.665, -5.352], [0.003, 0.0, -5.352], [1.542, 2.664, -5.351], [1.541, 0.888, -4.72], [-1.535, 0.888, -4.72], [0.003, 3.552, -4.72], [1.538, 0.888, -2.831], [-1.538, 0.888, -2.831], [0.0, 3.553, -2.831], [0.0, 1.776, -2.204], [1.538, 4.441, -2.204], [-1.538, 4.441, -2.204], [0.0, 1.776, -0.317], [1.538, 4.441, -0.317], [-1.538, 4.441, -0.317], [-1.538, 2.664, 0.307], [0.0, 0.0, 0.307], [1.538, 2.664, 0.307], [-1.538, 2.664, 2.2], [0.0, 0.0, 2.2], [1.538, 2.664, 2.2], [0.0, 1.776, 2.831], [1.538, 4.441, 2.831], [-1.538, 4.441, 2.831], [0.0, 1.774, 4.712], [1.538, 4.439, 4.712], [-1.538, 4.438, 4.712], [1.538, 0.886, 5.35], [-1.538, 0.886, 5.349], [0.0, 3.55, 5.35], [-0.003, 3.549, 7.22], [-1.541, 0.884, 7.22], [-3.079, 3.549, 7.221], [-1.541, 2.66, 7.858], [-4.618, 2.66, 7.858], [1.536, 2.661, 7.858], [-1.536, 2.661, 9.732], [-4.612, 2.661, 9.732], [1.541, 2.661, 9.732], [0.002, 3.548, 10.418], [-3.074, 3.549, 10.418], [-1.536, 0.884, 10.418], [-0.0, 1.77, 12.06], [-1.538, 4.435, 12.06], [-3.077, 1.77, 12.06], [1.538, 2.657, 13.152], [-0.001, 5.321, 13.152], [-1.539, 2.657, 13.152], [-0.003, 3.546, 14.321], [-3.08, 3.546, 14.321], [3.074, 3.546, 14.321], [1.538, 4.433, 15.57], [-1.539, 4.433, 15.57], [-0.0, 1.769, 15.57], [1.535, 2.659, 16.776], [-1.541, 2.659, 16.776], [-0.003, 5.323, 16.776], [-3.077, 3.545, 17.959], [3.076, 3.545, 17.959], [-0.001, 3.545, 17.959], [1.536, 4.434, 19.171], [-1.541, 4.434, 19.171], [-0.003, 1.77, 19.171], [1.538, 2.657, 20.36], [-1.539, 2.657, 20.36], [-0.001, 5.321, 20.36], [-3.079, 3.546, 21.552], [3.074, 3.546, 21.552], [-0.003, 3.546, 21.552]]}, "structure_relaxed_in_r2scan": {"lattice_angstrom": [[4.615, 2.664, 0.0], [-4.615, 2.664, 0.0], [-1.539, -0.896, 37.175]], "species": ["N", "N", "N", "Ti", "Ti", "Ti", "N", "N", "N", "Si", "Si", "Si", "C", "C", "C", "Si", "Si", "Si", "C", "C", "C", "Si", "Si", "Si", "C", "C", "C", "Si", "Si", "Si", "C", "C", "C", "Si", "Si", "Si", "C", "C", "C", "Si", "Si", "Si", "C", "C", "C", "Si", "Si", "Si", "C", "C", "C", "Si", "Si", "Si", "C", "C", "C", "Si", "Si", "Si", "C", "C", "C", "Ti", "Ti", "Ti", "N", "N", "N", "Ti", "Ti", "Ti", "N", "N", "N", "Ti", "Ti", "Ti", "N", "N", "N", "Ti", "Ti", "Ti", "N", "N", "N", "Ti", "Ti", "Ti"], "cartesian_positions_angstrom": [[-4.615, 2.668, -14.406], [-1.538, 2.668, -14.406], [1.538, 2.668, -14.406], [-0.0, 3.562, -13.191], [3.076, 3.562, -13.191], [-3.077, 3.562, -13.191], [-3.077, 1.778, -12.126], [-0.0, 1.778, -12.126], [-1.538, 4.443, -12.126], [1.538, 4.442, -10.384], [-0.0, 1.774, -10.384], [-1.537, 4.441, -10.384], [-1.54, 0.888, -9.753], [-3.076, 3.554, -9.752], [0.0, 3.55, -9.755], [3.077, 3.552, -7.868], [-3.077, 3.552, -7.868], [0.001, 3.552, -7.869], [1.539, 2.664, -7.238], [0.0, 5.328, -7.237], [-1.537, 2.664, -7.238], [-1.54, 2.666, -5.35], [-0.002, -0.0, -5.349], [1.538, 2.664, -5.35], [1.536, 0.888, -4.713], [-1.54, 0.89, -4.713], [-0.0, 3.552, -4.713], [1.538, 0.888, -2.831], [-1.538, 0.888, -2.831], [0.0, 3.553, -2.831], [0.0, 1.776, -2.204], [1.538, 4.441, -2.204], [-1.538, 4.441, -2.204], [0.0, 1.776, -0.317], [1.538, 4.441, -0.317], [-1.538, 4.441, -0.317], [-1.538, 2.664, 0.307], [0.0, 0.0, 0.307], [1.538, 2.664, 0.307], [-1.538, 2.664, 2.2], [0.0, 0.0, 2.2], [1.538, 2.664, 2.2], [0.0, 1.776, 2.831], [1.538, 4.441, 2.831], [-1.538, 4.441, 2.831], [0.0, 1.776, 4.714], [1.538, 4.442, 4.714], [-1.537, 4.441, 4.714], [1.54, 0.889, 5.348], [-1.539, 0.888, 5.348], [0.001, 3.552, 5.348], [-0.0, 3.554, 7.23], [-1.538, 0.888, 7.23], [-3.076, 3.553, 7.23], [-1.538, 2.664, 7.86], [-4.614, 2.665, 7.86], [1.538, 2.665, 7.859], [-1.539, 2.665, 9.749], [-4.615, 2.665, 9.749], [1.538, 2.666, 9.749], [-0.001, 3.554, 10.411], [-3.077, 3.555, 10.412], [-1.538, 0.889, 10.411], [-0.0, 1.778, 12.071], [-1.539, 4.442, 12.071], [-3.077, 1.778, 12.071], [1.538, 2.665, 13.162], [-0.0, 5.33, 13.162], [-1.539, 2.665, 13.162], [-0.001, 3.557, 14.327], [-3.077, 3.557, 14.327], [3.076, 3.557, 14.327], [1.538, 4.442, 15.567], [-1.539, 4.442, 15.567], [-0.001, 1.777, 15.567], [1.538, 2.659, 16.777], [-1.539, 2.659, 16.777], [-0.001, 5.324, 16.777], [-3.077, 3.547, 17.96], [3.076, 3.547, 17.96], [-0.001, 3.547, 17.96], [1.538, 4.431, 19.156], [-1.539, 4.431, 19.156], [-0.001, 1.767, 19.156], [1.538, 2.657, 20.358], [-1.539, 2.657, 20.358], [-0.001, 5.321, 20.358], [-3.078, 3.546, 21.571], [3.076, 3.546, 21.571], [-0.001, 3.546, 21.571]]}}], "run_times": ["structure search with the learned potential PET-MAD, 2 runs (90 to 209 atoms): 424 to 854 s each on 16 vCPUs (AMD EPYC).", "r²SCAN relaxation in our DFT code (90 atoms): 137 s on 16 vCPUs (Intel Xeon).", "r²SCAN single point in our DFT code (90 atoms): 181 s on 16 vCPUs (AMD EPYC)."]}